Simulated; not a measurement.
{"material": "amorphous SiO₂/largely crystalline HfO₂ with an oxide layer of 50% Be and 50% C, at 3.6×10¹⁴ cations/cm²", "family": "thinner and thicker dipole layers between amorphous silica and largely crystalline hafnia", "design": {"dopant": "Be", "codopant": "C", "share": 50, "cations": 4}, "added_cations_1e14_per_cm2": {"Be": 1.81, "C": 1.81}, "method": "Learned potentials made this structure. NEP89 quenched the two films, and PET-MAD relaxed them, and then, with every mass set to 25 u, melted the middle of the stack at 5000 K, held it at 3200 K for 4.5 ps, cooled it to 1400 K in 9 ps and then to 100 K, and relaxed it. r²SCAN at 500 eV (PAW, Γ point, dipole correction) then relaxed it for up to 12 steps, towards 0.12 eV/Å. Atoms tagged 0 stayed where the potentials put them, and those tagged 2 moved as one body. The undoped stacks' and crystalline oxides' values were calculated beforehand in the DFT code, with the same PAW files. A threshold shift is the vacuum step of a blank, which is the same stack with a layer of HfO₂, less this stack's. In trials with C alone, at eight cations a cell, no chain of bonds joined the silica to the hafnia in 12 of 16 cells. The shift of such a cell is that of two separate faces with the oxide between them, and not of a bonded gate stack. About half of the carbon was free CO₂. The blank's layer has as many cations as this one. What HSE06 adds to the blank is taken from a blank with eight. No cell was tested for whether bonds still join the silica to the hafnia.", "check_against_measurements": "At this dose the method failed its check. With La, Al and Y, mean shifts from the blank were 0.165 V off, where predicting no shift gives 0.166, though the three came out in the measured order. From the stack with no layer, which wasn't the check's zero, they were 0.05 V off. The measured values were interpolated or scaled from other doses, and the other elements and quantities are unchecked at this one. No measured shift was compared for Be. No measured shift was compared for C.", "limits": "There is no silicon channel, gate metal or fixed charge, and the layer was put at the interface by hand. The potentials have no explicit long-range electrostatics. PET-MAD's energies favour large dipoles more than r²SCAN's do, so it probably exaggerates differences between layers. The slab's free faces can set its gap. The melt's height is fixed by an assumed volume for each oxide, which the added thickness mostly repeats.", "note": "This is one small glass. Its step scatters from glass to glass by 0.6 to 1.2 V, depending on the layer, so only the mean of many is a prediction. A state's shares are as the DFT code divides it among the atoms, and another division would give other shares.", "zero_of_the_shifts": "The blank only adds HfO₂ to HfO₂, which should shift nothing, yet its vacuum step lies 0.21 ± 0.05 V from that of the stack with no layer, for an unknown cause. So the zero of these shifts is unsure by about that much, and those from the blank were mostly more negative than the measured ones. This layer's mean shift is negative from the blank and positive from the stack with no layer, so the calculation doesn't show which way it moves a threshold.", "threshold_shift_of_all_cells_V": {"mean": -0.078, "standard_error": 0.097, "cells": 120, "mean_from_the_stack_with_no_layer": 0.145}, "r2SCAN": {"vacuum_step_hafnia_less_silica_eV": -1.19, "slab_gap_eV": 4.38, "highest_filled_state_shares": {"Si": 0.0, "O": 0.92, "Hf": 0.05, "C": 0.0, "Be": 0.02}, "lowest_empty_state_shares": {"Si": 0.0, "O": 0.4, "Hf": 0.6, "C": 0.0, "Be": 0.0}, "threshold_shift_V": -0.369, "largest_force_left_eV_per_angstrom": 0.172, "dopants": {"Be": {"effective_coordination_number": 2.92, "oxygen_bond_angstrom": 1.544, "share_of_its_oxygens_on_Si": 0.17, "share_of_its_oxygens_on_Hf": 0.83}, "C": {"effective_coordination_number": 2.37, "oxygen_bond_angstrom": 1.217, "share_of_its_oxygens_on_Si": 0.2, "share_of_its_oxygens_on_Hf": 0.2}}, "Si_O_Si_bridges": 45, "oxygens_on_one_Si": 6, "O_O_bonds": 0}, "structure_from_the_learned_potentials": {"cell_angstrom": [10.5, 10.5, 28.0], "elements": "Si O Si O Si O Si Si O O O Si O Si O O O Si O O O O Si O Si O O O O Si O O O O O O Si Si Si Si Si O O O O O Si O O O O O O O O O Si O O O Si Si O O O Si O Si O O Si Si O O Hf Hf O O Hf O Hf O O O O Hf Hf O Hf O Hf O O Hf O O O O O Hf O Hf O O O O Hf O O O O Hf O O Hf O O Hf Hf O O Hf O Hf Hf O Hf O O O Hf O O O Hf O O O O O O Hf Hf O O O O C O O Be O C Be", "tags": "0101000011111101111111011001100100101110100001111000001000010100110100101212211221211221122211122111212111112212111122111222121212212212221212221111111111", "positions_angstrom": [[3.743, 9.258, 7.39], [5.271, 4.492, 10.25], [0.996, 9.025, 6.549], [4.008, 2.392, 11.304], [5.669, 6.847, 7.556], [3.729, 0.395, 7.604], [1.188, 6.043, 6.229], [9.689, 3.949, 5.998], [8.553, 9.519, 12.848], [1.683, 8.615, 12.574], [6.815, 3.422, 12.113], [8.717, 1.368, 9.43], [1.024, 7.664, 10.296], [1.544, 4.469, 11.014], [6.398, 7.084, 8.981], [7.06, 7.574, 13.227], [3.443, 2.87, 13.935], [6.178, 4.8, 11.517], [0.228, 4.605, 10.072], [8.914, 0.17, 10.488], [5.406, 5.565, 12.676], [1.625, 3.158, 12.003], [3.985, 4.706, 6.351], [8.492, 1.581, 12.71], [2.931, 2.301, 12.536], [5.349, 4.508, 5.425], [6.988, 3.467, 7.259], [8.756, 2.728, 10.371], [2.675, 0.659, 12.762], [10.188, 5.199, 8.664], [9.614, 4.097, 7.625], [0.238, 0.332, 12.359], [8.946, 6.193, 8.948], [3.477, 3.138, 6.589], [1.571, 5.825, 11.964], [4.702, 2.614, 8.671], [3.538, 3.763, 15.324], [8.351, 7.999, 12.345], [4.15, 3.376, 10.002], [4.295, 1.884, 7.286], [8.346, 2.985, 11.932], [2.595, 9.152, 6.241], [4.532, 5.652, 7.601], [8.241, 4.316, 5.292], [0.747, 9.041, 8.159], [2.749, 4.213, 9.932], [0.884, 7.305, 11.887], [8.07, 8.025, 10.741], [9.847, 7.26, 12.464], [8.18, 1.117, 6.254], [0.695, 7.567, 5.882], [9.844, 1.242, 8.264], [0.072, 10.287, 6.06], [0.232, 5.026, 5.412], [1.865, 10.125, 10.392], [2.716, 5.594, 5.826], [6.854, 4.629, 6.107], [5.634, 1.477, 6.474], [7.288, 1.22, 8.665], [3.857, 2.799, 16.591], [9.772, 1.103, 6.612], [9.168, 0.264, 12.083], [5.046, 8.304, 7.054], [3.22, 8.6, 8.783], [7.468, 5.582, 10.949], [7.721, 6.733, 9.839], [6.85, 6.189, 6.617], [1.728, 8.828, 9.411], [0.929, 5.877, 7.84], [10.278, 2.436, 5.814], [1.638, 10.161, 11.986], [7.044, 1.832, 7.169], [2.143, 4.554, 15.599], [3.194, 2.982, 20.695], [2.819, 9.663, 15.036], [1.945, 6.474, 22.281], [6.048, 4.729, 22.705], [9.4, 8.256, 18.906], [3.097, 10.095, 18.589], [0.799, 4.725, 22.708], [1.946, 2.976, 22.281], [9.718, 1.117, 19.032], [8.444, 2.976, 20.695], [6.415, 9.861, 17.92], [7.964, 2.224, 15.487], [9.857, 8.224, 21.177], [7.196, 2.977, 22.282], [4.866, 4.684, 15.167], [3.429, 2.996, 18.496], [0.801, 8.225, 22.701], [4.608, 8.228, 21.177], [5.723, 9.978, 20.892], [10.231, 2.951, 17.131], [6.234, 5.822, 14.442], [8.033, 4.947, 14.324], [0.801, 1.227, 22.704], [8.442, 6.48, 20.694], [1.386, 8.388, 15.44], [9.556, 6.441, 16.788], [5.365, 8.124, 17.236], [3.242, 4.73, 22.653], [8.388, 6.252, 18.474], [0.471, 6.473, 20.892], [4.42, 4.688, 19.098], [4.071, 8.259, 19.04], [4.094, 6.641, 16.999], [8.359, 10.085, 18.546], [1.337, 6.701, 17.751], [0.473, 2.977, 20.891], [3.192, 9.976, 20.693], [6.748, 0.325, 14.964], [9.858, 4.725, 21.178], [9.779, 4.75, 19.09], [6.057, 7.592, 15.393], [0.537, 1.015, 17.221], [9.51, 10.05, 16.87], [8.493, 1.23, 22.653], [1.944, 9.975, 22.278], [0.197, 8.193, 17.004], [1.296, 9.566, 18.048], [1.656, 0.712, 15.642], [9.858, 1.227, 21.177], [6.05, 1.227, 22.706], [7.194, 6.477, 22.28], [8.631, 3.065, 18.516], [3.243, 8.227, 22.652], [3.113, 6.212, 18.566], [3.242, 1.228, 22.646], [2.066, 1.437, 18.482], [8.49, 4.728, 22.65], [4.608, 4.728, 21.178], [7.539, 4.525, 17.869], [8.493, 8.227, 22.653], [8.442, 9.978, 20.696], [0.604, 4.857, 16.828], [5.722, 2.977, 20.893], [3.193, 6.477, 20.694], [6.051, 8.23, 22.704], [7.288, 1.538, 18.422], [0.469, 9.976, 20.891], [3.866, 9.667, 16.761], [4.61, 1.227, 21.176], [7.196, 9.977, 22.282], [5.722, 6.479, 20.89], [4.456, 9.115, 14.035], [9.344, 4.036, 12.748], [10.171, 4.527, 14.75], [7.358, 1.275, 15.211], [6.759, 7.27, 18.271], [4.593, 1.157, 18.971], [5.98, 0.789, 18.329], [2.004, 4.373, 18.263], [9.202, 4.51, 14.004], [5.813, 8.47, 14.094]]}, "structure_after_r2SCAN": {"cell_angstrom": [10.5, 10.5, 28.0], "elements": "Si O Si O Si O Si Si O O O Si O Si O O O Si O O O O Si O Si O O O O Si O O O O O O Si Si Si Si Si O O O O O Si O O O O O O O O O Si O O O Si Si O O O Si O Si O O Si Si O O Hf Hf O O Hf O Hf O O O O Hf Hf O Hf O Hf O O Hf O O O O O Hf O Hf O O O O Hf O O O O Hf O O Hf O O Hf Hf O O Hf O Hf Hf O Hf O O O Hf O O O Hf O O O O O O Hf Hf O O O O C O O Be O C Be", "tags": "0101000011111101111111011001100100101110100001111000001000010100110100101212211221211221122211122111212111112212111122111222121212212212221212221111111111", "positions_angstrom": [[3.743, 9.258, 7.39], [5.379, 4.413, 10.242], [0.996, 9.025, 6.549], [4.126, 2.327, 11.254], [5.669, 6.847, 7.556], [3.729, 0.395, 7.604], [1.188, 6.043, 6.229], [9.689, 3.949, 5.998], [8.555, 9.402, 12.85], [1.776, 8.505, 12.569], [6.993, 3.541, 12.286], [8.72, 1.335, 9.444], [1.13, 7.542, 10.254], [1.604, 4.393, 11.005], [6.398, 7.084, 8.981], [7.334, 7.233, 13.197], [3.696, 2.523, 13.873], [6.238, 4.788, 11.513], [0.282, 4.568, 10.051], [8.953, 0.141, 10.503], [5.442, 5.473, 12.708], [1.764, 3.083, 11.988], [3.985, 4.706, 6.351], [8.468, 1.48, 12.724], [3.05, 2.156, 12.468], [5.349, 4.508, 5.425], [6.988, 3.467, 7.259], [8.744, 2.688, 10.398], [2.751, 0.559, 12.598], [10.188, 5.199, 8.664], [9.614, 4.097, 7.625], [0.241, 0.201, 12.448], [8.946, 6.193, 8.948], [3.477, 3.138, 6.589], [1.674, 5.731, 11.964], [4.702, 2.614, 8.671], [4.015, 3.163, 15.334], [8.489, 7.882, 12.306], [4.204, 3.353, 10.007], [4.295, 1.884, 7.286], [8.458, 2.915, 11.988], [2.595, 9.152, 6.241], [4.532, 5.652, 7.601], [8.241, 4.316, 5.292], [0.747, 9.041, 8.159], [2.82, 4.199, 9.927], [1.01, 7.209, 11.849], [8.138, 8.014, 10.718], [9.975, 7.182, 12.388], [8.18, 1.117, 6.254], [0.695, 7.567, 5.882], [9.844, 1.242, 8.264], [0.072, 10.287, 6.06], [0.232, 5.026, 5.412], [1.749, 10.05, 10.406], [2.716, 5.594, 5.826], [6.854, 4.629, 6.107], [5.634, 1.477, 6.474], [7.288, 1.22, 8.665], [4.392, 2.109, 16.524], [9.772, 1.103, 6.612], [9.177, 0.168, 12.114], [5.046, 8.304, 7.054], [3.22, 8.6, 8.783], [7.498, 5.583, 10.923], [7.729, 6.74, 9.828], [6.85, 6.189, 6.617], [1.724, 8.784, 9.406], [0.929, 5.877, 7.84], [10.278, 2.436, 5.814], [1.647, 10.064, 12.018], [7.044, 1.832, 7.169], [2.66, 3.939, 15.758], [3.917, 2.059, 20.737], [3.303, 8.83, 15.114], [2.668, 5.551, 22.324], [6.771, 3.805, 22.747], [10.116, 7.354, 19.012], [3.746, 9.213, 18.639], [1.521, 3.802, 22.75], [2.668, 2.053, 22.323], [10.384, 0.187, 19.082], [9.166, 2.052, 20.738], [7.037, 8.976, 17.99], [8.149, 1.913, 15.689], [10.58, 7.301, 21.219], [7.918, 2.053, 22.324], [5.386, 3.998, 15.085], [4.115, 2.112, 18.48], [1.524, 7.302, 22.744], [5.33, 7.305, 21.219], [6.445, 9.055, 20.934], [10.821, 2.032, 17.163], [6.574, 5.278, 14.33], [8.498, 4.649, 14.54], [1.523, 0.303, 22.746], [9.165, 5.556, 20.737], [1.95, 7.456, 15.47], [10.225, 5.524, 16.93], [5.972, 7.276, 17.268], [3.964, 3.806, 22.696], [9.033, 5.358, 18.585], [1.194, 5.55, 20.934], [5.116, 3.75, 19.152], [4.776, 7.363, 19.074], [4.886, 5.644, 17.131], [9.001, 9.134, 18.592], [2.028, 5.854, 17.888], [1.196, 2.053, 20.933], [3.915, 9.052, 20.736], [6.72, 0.142, 15.225], [10.581, 3.801, 21.22], [10.522, 3.832, 19.096], [6.232, 6.991, 15.283], [1.148, 0.119, 17.273], [10.145, 9.116, 16.936], [9.215, 0.307, 22.695], [2.667, 9.052, 22.321], [0.849, 7.279, 17.09], [1.953, 8.699, 18.077], [2.166, -0.116, 15.611], [10.581, 0.304, 21.22], [6.773, 0.303, 22.749], [7.917, 5.554, 22.322], [9.274, 2.145, 18.594], [3.965, 7.303, 22.694], [3.801, 5.294, 18.64], [3.965, 0.305, 22.689], [2.752, 0.55, 18.444], [9.212, 3.804, 22.692], [5.33, 3.804, 21.22], [8.103, 3.639, 18.229], [9.216, 7.304, 22.696], [9.165, 9.055, 20.738], [1.179, 3.991, 17.056], [6.444, 2.054, 20.935], [3.916, 5.554, 20.737], [6.774, 7.306, 22.746], [7.959, 0.624, 18.46], [1.192, 9.052, 20.934], [4.455, 8.781, 16.791], [5.333, 0.303, 21.218], [7.919, 9.054, 22.325], [6.444, 5.555, 20.932], [4.767, 8.627, 13.851], [9.585, 3.834, 12.756], [10.546, 3.79, 14.779], [7.431, 1.031, 15.446], [7.626, 6.515, 17.971], [5.266, 0.276, 18.993], [6.645, -0.108, 18.377], [2.675, 3.479, 18.386], [9.575, 4.084, 14.11], [6.065, 7.896, 13.967]]}, "run_times": ["melt and quench of 2 cells with the learned potential PET-MAD, 64 runs (154 atoms): 2,190 to 4,213 s each on 4 vCPUs (AMD EPYC, Intel Xeon).", "r²SCAN relaxation, 121 runs (154 atoms): 111 to 4,008 s each on 16 vCPUs (AMD EPYC, Intel Xeon).", "HSE06 single point, 4 runs (154 atoms): 328 to 388 s each on 16 vCPUs (AMD EPYC)."]}